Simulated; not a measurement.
{"formula": "V4GeC2", "space_group": "R-3m", "property": "relaxed structure and formation energy", "method": {"name": "r²SCAN", "program": "dft", "known_error": "On magnetic metals in our tests, it missed measured formation enthalpies by 0.08 eV per atom and volumes by 2% on average. Its competing phases and elements may have used any of our builds. Put on one zero, their energies agreed within 0.13 meV per atom in nine of ten, but about one magnetic run in fifty ended in another state."}, "notes": ["A learned potential took the relaxation's first steps, and DFT finished it. No distortion of lower symmetry was looked for, except any that an order of spins or orbitals brings, so the crystal may be unstable against one.", "The hull is built from a list of measured and predicted phases of these elements, in the same method. Most of those were relaxed by a learned potential and then loosely by DFT, which in a few left the potential's cell as it was.", "In our tests the cohesive energies of 22 transition metals missed by 0.4 eV per atom on average, and a compound carries its elements' errors in proportion.", "The states at the Fermi level are averaged over about 0.1 eV.", "A label such as V1 counts that element's sites, in the structure's order.", "The formation energy is relative to bcc V, diamond Ge and graphite.", "Our list of phases has no other structure of this formula, so none was compared.", "r²SCAN can give a metal moments that are too large, or that the real one lacks, and can choose the wrong order."], "caution": "Some of these results are doubtful; see the notes after them.", "structure": {"cell": {"a": 2.917, "c": 32.653}, "sites": [["V", "6c", 0, 0, 0.1325], ["V", "6c", 0, 0, 0.2691], ["Ge", "3a", 0, 0, 0], ["C", "6c", 0, 0, 0.4317]], "relaxed_in": "r²SCAN", "before_relaxation": {"source": "a calculated one from the Alexandria database", "space_group": "R-3m", "cell": {"a": 2.934, "c": 32.79}, "sites": [["V", "6c", 0, 0, 0.1321], ["V", "6c", 0, 0, 0.2691], ["Ge", "3a", 0, 0, 0], ["C", "6c", 0, 0, 0.4317]]}}, "values": {"formation_energy_eV_per_atom": -0.487, "energy_above_hull_meV_per_atom": 96, "cohesive_energy_eV_per_atom": 5.89, "band_gap_eV": 0.0, "states_at_fermi_level_per_eV_per_atom": 0.63, "unenhanced_sommerfeld_coefficient_mJ_per_K2_per_mol_of_atoms": 1.48, "density_g_per_cm3": 6.22, "volume_Å3_per_atom": 11.46, "magnetic_order": "ferromagnetic", "kind_of_order_is_decided_in_this_method": false, "net_moment_μB_per_formula_unit": 1.76, "dimensions_of_bonding": 3, "is_polar": false, "nearest_neighbours_Å": {"V–C": 2.02, "V–Ge": 2.69}, "neighbours": {"V1": "3 C at 2.02 Å and 12 V (3 at 2.79, 3 at 2.80 and 6 at 2.92 Å)", "V2": "3 C at 2.02 Å, 3 Ge at 2.69 Å and 9 V (3 at 2.80 and 6 at 2.92 Å)", "Ge": "6 V at 2.69 Å and 6 Ge at 2.92 Å [cuboctahedron]", "C": "6 V at 2.02 Å [CV₆ octahedron]"}, "lowest_mixture_of_other_formulas": [{"formula": "V6C5", "space_group": "P3_112", "share_of_atoms": 0.471, "formation_energy_eV_per_atom": -0.662, "structure_is_from": "the Materials Project"}, {"formula": "V3GeC", "space_group": "Cmcm", "share_of_atoms": 0.286, "formation_energy_eV_per_atom": -0.54, "structure_is_from": "the Materials Project"}, {"formula": "V10Ge6C", "space_group": "P-31m", "share_of_atoms": 0.243, "formation_energy_eV_per_atom": -0.481, "structure_is_by_analogy": true}], "energy_above_that_mixture_meV_per_atom": 96}, "notes_on_the_results": {"notes": ["Through its 3 C, each V shares edges with 3 V, and corners with 9 V (V–C–V 92 to 180°). That count leaves out Ge.", "The magnetic order is undecided, since the lowest states are too close to rank with confidence."]}, "run_times": {"relaxation_and_ground_state": ["The learned potential PET-OMat, first guess at the structure, which DFT may not use (7 atoms): 12 s on 4 vCPUs (AMD EPYC).", "r²SCAN single point, 9 runs: from 7 s (7 atoms, 432 k-points, light settings) to 29 s (14 atoms, 256 k-points, spin-polarised, light settings) on 4 vCPUs (Intel Xeon), summing to 2.6 min.", "r²SCAN single point, 9 runs (spin-polarised): from 5 s (14 atoms, 256 k-points, light settings) to 38 s (28 atoms, 392 k-points) on 16 vCPUs, summing to 2.8 min.", "r²SCAN relaxation, 2 runs (spin-polarised): 13 s (7 atoms, 675 k-points, 5 steps) and 76 s (28 atoms, 126 k-points, 8 steps) on 16 vCPUs (Intel Xeon).", "r²SCAN single point (7 atoms, 432 k-points, spin-polarised, light settings): 2.2 min on 4 vCPUs (Intel Xeon).", "r²SCAN single point (28 atoms, 108 k-points, spin-polarised, light settings): 87 s on 16 vCPUs (Intel Xeon).", "r²SCAN single point with band energies (7 atoms, 1,568 k-points, bands at 280 k-points, spin-polarised): 14 s on 16 vCPUs (Intel Xeon).", "Together these used 1.9 vCPU-hours."]}}